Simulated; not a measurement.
{"formula": "SrSO4", "space_group": "Pnma", "property": "the elastic constants, and the bulk, shear and Young's moduli", "method": {"name": "small strains, starting from the crystal as relaxed in rVV10", "program": "VASP 6.6.1", "run_in": "rVV10", "as_run": ["VASP strained the relaxed crystal, in rVV10."], "in_general": "The cell is strained slightly along each independent direction, its atoms are relaxed, and the elastic constants are read from the stresses, in the ground state's own method and magnetic order. The moduli are Hill's means for a dense polycrystal at 0 K. They say how a perfect crystal gives at first, and nothing of when it yields or breaks. Our DFT code, VASP or ABINIT gives the forces and stresses, and our own scripts fit the constants to them. Outside our DFT code they also relax the atoms, and they correct VASP's stress for its cutoff."}, "notes": ["VASP strained the relaxed crystal, in rVV10."], "caution": "Some of these results are doubtful; see the notes after them.", "structure": {"cell": {"a": 8.394, "b": 5.388, "c": 6.907}, "sites": [["Sr", "4c", 0.1828, 0.25, 0.1577], ["S", "4c", 0.0633, 0.25, 0.6843], ["O", "4c", 0.1975, 0.25, 0.5414], ["O", "4c", 0.405, 0.25, 0.9106], ["O", "8d", 0.0786, 0.0233, 0.8121]], "relaxed_in": "rVV10", "starting_structure": "a measured one from the Crystallography Open Database"}, "values": {"bulk_modulus_in_GPa": null, "shear_modulus_in_GPa": null, "Young's_modulus_in_GPa": null}, "notes_on_the_results": {"notes": ["Stiffness: a strain of about 1% moves atoms by up to 0.19 Å, too far for the stresses to be taken as linear in it, so there are no reliable elastic constants. The crystal is very soft along that motion, or unstable. Atoms of the site O2 move furthest, one of them roughly along [02−1], under the strain ε₁ = +1%, ε₄ = +1.5% (x along a and y in the plane of a and b).", "A linear fit to the stresses all the same gives, in GPa, C₁₁ = 112, C₁₂ = 53.2, C₁₃ = 49.5, C₂₂ = 99.5, C₂₃ = 37.6, C₃₃ = 131, C₄₄ = −0.7, C₅₅ = 42.1, C₆₆ = 24.2 (atoms relaxed under strains of about 1%, x along a and y in the plane of a and b). By those the crystal would be mechanically unstable. These numbers may be far off, and don't count as results."]}, "run_times": {"this_calculation": ["The learned potential PET-OMat, finite-difference Hessian to precondition DFT's relaxation, 6 runs (24 atoms): 11 to 16 s each on 4 vCPUs, summing to 89 s.", "VASP, rVV10 relaxation in a fixed cell for the elastic constants, 6 runs (24 atoms, 72 k-points): from 5.2 min (3 steps) to 32 min (18 steps) on 32 vCPUs, summing to 78 min.", "Together these used 42 vCPU-hours."]}}